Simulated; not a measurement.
{"material": "amorphous SiO₂/largely crystalline HfO₂ with an oxide layer of 50% B and 50% La", "family": "dipole layers between amorphous silica and largely crystalline hafnia", "design": {"dopant": "B", "codopant": "La", "share": 50}, "added_cations_1e14_per_cm2": {"B": 3.63, "La": 3.63}, "method": "Learned potentials made this structure. NEP89 quenched the two films, and PET-MAD relaxed them, and then, with every mass set to 25 u, melted the middle of the stack at 5000 K, held it at 3200 K for 4.5 ps, cooled it to 1400 K in 9 ps and then to 100 K, and relaxed it. r²SCAN at 500 eV (PAW, Γ point, dipole correction) then relaxed it for up to 12 steps, towards 0.12 eV/Å. Atoms tagged 0 stayed where the potentials put them, and those tagged 2 moved as one body. The undoped stacks' and crystalline oxides' values were calculated beforehand in the DFT code, with the same PAW files. A threshold shift is the vacuum step of a blank, which is the same stack with a layer of HfO₂, less this stack's.", "check_against_measurements": "This method missed its check: for six elements, differences between mean shifts were 0.32 V off, where 0.25 was allowed and predicting no change gives 0.44. That supports a large change's direction, and not its size. The other quantities are unchecked.", "limits": "There is no silicon channel, gate metal or fixed charge, and the layer was put at the interface by hand. The potentials have no explicit long-range electrostatics. PET-MAD's energies favour large dipoles more than r²SCAN's do, so it probably exaggerates differences between layers. The slab's free faces can set its gap. The melt's height is fixed by an assumed volume for each oxide, which the added thickness mostly repeats.", "note": "This is one small glass. Its step scatters from glass to glass by 0.6 to 1.2 V, depending on the layer, so only the mean of many is a prediction. A state's shares are as the DFT code divides it among the atoms, and another division would give other shares.", "zero_of_the_shifts": "The blank only adds HfO₂ to HfO₂, which should shift nothing, yet its vacuum step lies 0.26 ± 0.05 V from that of the stack with no layer, for an unknown cause. So the zero of these shifts is unsure by about that much, and those from the blank were mostly more negative than the measured ones.", "threshold_shift_of_all_cells_V": {"mean": -0.439, "standard_error": 0.071, "cells": 127, "mean_from_the_stack_with_no_layer": -0.179}, "r2SCAN": {"vacuum_step_hafnia_less_silica_eV": -1.317, "slab_gap_eV": 3.918, "highest_filled_state_shares": {"O": 0.94, "Si": 0.0, "Hf": 0.02, "La": 0.02, "B": 0.02}, "lowest_empty_state_shares": {"O": 0.39, "Si": 0.0, "Hf": 0.61, "La": 0.0, "B": 0.0}, "threshold_shift_V": 0.543, "largest_force_left_eV_per_angstrom": 0.065, "dopants": {"B": {"effective_coordination_number": 3.14, "oxygen_bond_angstrom": 1.392, "share_of_its_oxygens_on_Si": 0.08, "share_of_its_oxygens_on_Hf": 0.58}, "La": {"effective_coordination_number": 6.08, "oxygen_bond_angstrom": 2.464, "share_of_its_oxygens_on_Si": 0.37, "share_of_its_oxygens_on_Hf": 0.37}}, "Si_O_Si_bridges": 45, "oxygens_on_one_Si": 6, "O_O_bonds": 0}, "structure_from_the_learned_potentials": {"cell_angstrom": [10.5, 10.5, 29.0], "elements": "O O O O O O Si O O O O Si O Si O O O O O O Si Si O O O Si O O Si Si O O Si O O O Si Si O O O Si O Si O Si O O O O O Si Si Si O O Si Si O Si O Si O Si O O O Si O O O Si O O O Hf O O O Hf Hf Hf O O O Hf Hf O O O O O O O O O O O Hf O O Hf O Hf O Hf O O Hf Hf O O Hf O O Hf Hf Hf O O O O O Hf Hf Hf O O O O O O Hf O O O Hf Hf O O Hf Hf O O La La O La O O O B O O B B O O O B O La O O", "tags": "10001101011011010100010001101011110100110100101110011000110110110010001012112222121121221212222111111221211221212112211222212111121221121112221211111111111111111111", "positions_angstrom": [[10.477, 5.226, 12.443], [0.661, 9.747, 8.165], [6.392, 0.08, 5.9], [7.056, 6.276, 7.79], [9.104, 1.031, 11.77], [6.552, 4.43, 9.62], [3.548, 4.322, 8.412], [0.775, 0.535, 13.212], [1.014, 5.761, 5.542], [2.315, 8.737, 10.326], [6.491, 7.57, 13.453], [2.032, 4.522, 5.841], [3.84, 6.914, 11.614], [6.424, 9.294, 9.939], [0.21, 8.219, 6.047], [8.56, 2.049, 9.438], [8.786, 9.761, 6.89], [3.647, 5.388, 9.588], [6.623, 9.384, 8.314], [3.448, 2.837, 9.059], [7.683, 5.137, 8.721], [3.715, 8.518, 11.186], [4.848, 4.446, 7.442], [6.923, 8.059, 5.964], [3.56, 4.6, 5.189], [10.332, 6.067, 9.531], [4.956, 4.454, 11.761], [0.083, 6.417, 7.953], [1.681, 9.975, 9.475], [8.781, 2.547, 7.914], [7.202, 8.12, 10.808], [2.426, 4.605, 11.813], [1.499, 0.471, 14.669], [3.964, 9.331, 12.522], [0.452, 0.403, 5.786], [0.612, 2.719, 11.751], [10.4, 6.648, 6.343], [6.131, 1.59, 6.467], [0.586, 4.671, 9.929], [8.912, 7.394, 12.693], [1.228, 3.154, 5.392], [0.877, 4.274, 11.496], [7.602, 1.926, 7.026], [0.953, 1.858, 6.353], [0.196, 7.129, 10.725], [5.069, 4.354, 5.836], [8.737, 5.832, 9.721], [4.882, 8.91, 10.114], [7.104, 2.796, 11.539], [2.431, 1.623, 6.962], [10.278, 2.245, 7.407], [0.232, 1.148, 11.818], [7.885, 1.518, 10.819], [3.51, 1.493, 8.155], [5.62, 2.829, 5.515], [5.017, 1.381, 7.621], [7.387, 7.2, 12.151], [6.493, 4.274, 11.224], [8.871, 6.285, 5.857], [3.692, 5.37, 11.203], [0.854, 0.402, 10.523], [7.275, 6.494, 6.198], [7.169, 5.563, 11.954], [10.453, 6.878, 12.366], [2.263, 4.556, 7.453], [8.531, 4.134, 7.782], [6.882, 0.256, 10.565], [10.399, 9.663, 6.719], [6.222, 5.468, 5.443], [3.064, 0.186, 8.964], [2.205, 1.977, 14.936], [7.186, 9.444, 6.779], [1.868, 4.318, 16.265], [4.046, 10.279, 23.799], [3.959, 9.276, 19.72], [9.191, 7.965, 19.574], [9.282, 2.632, 21.797], [7.542, 7.839, 23.753], [7.548, 10.282, 23.801], [5.793, 3.88, 23.381], [6.008, 2.445, 19.561], [7.545, 1.222, 22.276], [5.445, 4.275, 18.93], [7.662, 1.38, 20.19], [4.044, 2.586, 23.748], [0.498, 10.408, 18.156], [4.048, 6.466, 22.275], [9.295, 0.102, 21.987], [7.357, 9.691, 15.912], [4.043, 5.029, 23.807], [0.452, 9.272, 19.866], [2.288, 2.626, 21.796], [0.548, 5.026, 23.811], [9.29, 7.88, 21.796], [5.797, 0.103, 21.984], [7.791, 3.895, 19.546], [10.456, 3.713, 18.254], [3.977, 6.702, 20.192], [2.317, 2.44, 19.633], [9.055, 6.359, 18.277], [2.432, 4.305, 19.111], [5.798, 9.131, 23.373], [5.791, 2.63, 21.793], [3.922, 5.522, 18.558], [7.543, 5.031, 23.811], [9.251, 2.561, 19.6], [8.129, 5.209, 14.72], [0.538, 2.584, 23.752], [9.292, 3.881, 23.386], [5.64, 8.317, 19.828], [5.797, 5.35, 21.991], [4.115, 1.728, 20.074], [7.545, 6.469, 22.281], [2.351, 6.73, 18.037], [9.571, 3.465, 15.562], [2.299, 9.128, 23.374], [0.549, 6.463, 22.279], [7.686, 0.007, 17.638], [9.418, 9.105, 17.783], [2.304, 7.875, 21.789], [7.538, 2.588, 23.754], [4.052, 7.837, 23.747], [9.296, 5.354, 21.999], [2.251, 8.216, 19.548], [4.045, 1.217, 22.274], [0.546, 5.674, 18.061], [0.489, 6.698, 19.927], [6.226, 1.324, 17.966], [1.768, 1.622, 17.894], [0.554, 7.834, 23.746], [3.081, 5.701, 14.621], [2.297, 5.348, 21.989], [9.296, 9.133, 23.379], [7.319, 9.244, 19.221], [7.45, 6.789, 20.149], [0.546, 10.275, 23.804], [7.211, 5.442, 18.319], [0.607, 2.681, 16.478], [4.736, 5.647, 16.689], [2.293, 0.1, 21.985], [0.544, 1.216, 22.278], [2.294, 3.88, 23.381], [1.942, 9.189, 17.754], [5.798, 7.879, 21.789], [2.162, 7.647, 15.551], [5.118, 9.68, 14.449], [0.784, 7.577, 13.517], [5.728, 5.427, 14.542], [4.564, 1.392, 14.649], [9.303, 1.309, 17.955], [2.567, 9.824, 14.872], [8.478, 4.298, 15.675], [0.182, 6.643, 16.37], [5.541, 7.064, 18.273], [3.616, 2.257, 14.891], [5.423, 7.016, 16.77], [0.529, 1.532, 20.146], [6.805, 6.76, 16.396], [0.388, 0.602, 15.883], [2.876, 4.587, 15.324], [7.699, 4.216, 16.823], [8.731, 7.609, 15.428], [4.697, 7.961, 16.029], [3.872, 3.6, 15.099]]}, "structure_after_r2SCAN": {"cell_angstrom": [10.5, 10.5, 29.0], "elements": "O O O O O O Si O O O O Si O Si O O O O O O Si Si O O O Si O O Si Si O O Si O O O Si Si O O O Si O Si O Si O O O O O Si Si Si O O Si Si O Si O Si O Si O O O Si O O O Si O O O Hf O O O Hf Hf Hf O O O Hf Hf O O O O O O O O O O O Hf O O Hf O Hf O Hf O O Hf Hf O O Hf O O Hf Hf Hf O O O O O Hf Hf Hf O O O O O O Hf O O O Hf Hf O O Hf Hf O O La La O La O O O B O O B B O O O B O La O O", "tags": "10001101011011010100010001101011110100110100101110011000110110110010001012112222121121221212222111111221211221212112211222212111121221121112221211111111111111111111", "positions_angstrom": [[10.522, 5.326, 12.413], [0.661, 9.747, 8.165], [6.392, 0.08, 5.9], [7.056, 6.276, 7.79], [9.005, 0.974, 11.712], [6.526, 4.411, 9.573], [3.548, 4.322, 8.412], [0.704, 0.495, 13.037], [1.014, 5.761, 5.542], [2.252, 8.749, 10.295], [6.452, 7.654, 13.308], [2.032, 4.522, 5.841], [3.727, 6.896, 11.602], [6.361, 9.297, 9.908], [0.21, 8.219, 6.047], [8.524, 2.044, 9.428], [8.786, 9.761, 6.89], [3.639, 5.406, 9.57], [6.623, 9.384, 8.314], [3.448, 2.837, 9.059], [7.683, 5.137, 8.721], [3.648, 8.496, 11.133], [4.848, 4.446, 7.442], [6.923, 8.059, 5.964], [3.56, 4.6, 5.189], [10.312, 6.069, 9.506], [4.918, 4.46, 11.733], [0.083, 6.417, 7.953], [1.662, 10.004, 9.454], [8.781, 2.547, 7.914], [7.213, 8.146, 10.707], [2.408, 4.49, 11.748], [1.408, 0.584, 14.485], [3.891, 9.352, 12.432], [0.452, 0.403, 5.786], [0.423, 2.765, 11.736], [10.4, 6.648, 6.343], [6.131, 1.59, 6.467], [0.565, 4.681, 9.905], [8.881, 7.412, 12.578], [1.228, 3.154, 5.392], [0.829, 4.288, 11.472], [7.602, 1.926, 7.026], [0.953, 1.858, 6.353], [0.176, 7.182, 10.631], [5.069, 4.354, 5.836], [8.723, 5.825, 9.73], [4.84, 8.828, 10.066], [7.049, 2.802, 11.513], [2.431, 1.623, 6.962], [10.278, 2.245, 7.407], [0.127, 1.176, 11.707], [7.797, 1.513, 10.779], [3.51, 1.493, 8.155], [5.62, 2.829, 5.515], [5.017, 1.381, 7.621], [7.359, 7.229, 12.043], [6.447, 4.279, 11.173], [8.871, 6.285, 5.857], [3.632, 5.351, 11.181], [0.807, 0.501, 10.408], [7.275, 6.494, 6.198], [7.101, 5.603, 11.848], [10.44, 6.967, 12.259], [2.263, 4.556, 7.453], [8.531, 4.134, 7.782], [6.752, 0.284, 10.532], [10.399, 9.663, 6.719], [6.222, 5.468, 5.443], [3.064, 0.186, 8.964], [2.017, 2.138, 14.661], [7.186, 9.444, 6.779], [1.632, 4.479, 15.998], [3.847, 10.439, 23.46], [3.768, 9.43, 19.428], [9.006, 8.092, 19.239], [9.083, 2.792, 21.459], [7.343, 7.998, 23.415], [7.349, 10.441, 23.463], [5.594, 4.04, 23.043], [5.811, 2.589, 19.213], [7.346, 1.381, 21.938], [5.246, 4.415, 18.603], [7.47, 1.52, 19.843], [3.845, 2.746, 23.41], [0.323, 10.553, 17.883], [3.849, 6.626, 21.937], [9.096, 0.262, 21.649], [7.202, 9.862, 15.646], [3.844, 5.189, 23.468], [0.261, 9.404, 19.575], [2.089, 2.786, 21.458], [0.349, 5.186, 23.473], [9.091, 8.04, 21.457], [5.598, 0.263, 21.646], [7.59, 4.028, 19.218], [10.259, 3.854, 17.953], [3.781, 6.854, 19.874], [2.13, 2.594, 19.309], [8.87, 6.484, 17.939], [2.236, 4.452, 18.794], [5.599, 9.291, 23.035], [5.592, 2.789, 21.455], [3.732, 5.667, 18.251], [7.344, 5.19, 23.472], [9.061, 2.717, 19.275], [7.994, 5.338, 14.458], [0.339, 2.744, 23.413], [9.093, 4.04, 23.047], [5.445, 8.477, 19.502], [5.598, 5.51, 21.653], [3.923, 1.882, 19.739], [7.346, 6.629, 21.943], [2.166, 6.88, 17.732], [9.339, 3.529, 15.292], [2.1, 9.288, 23.036], [0.35, 6.623, 21.94], [7.521, 0.179, 17.364], [9.24, 9.25, 17.481], [2.105, 8.035, 21.451], [7.339, 2.747, 23.416], [3.853, 7.996, 23.408], [9.098, 5.513, 21.66], [2.067, 8.355, 19.241], [3.846, 1.377, 21.935], [0.38, 5.808, 17.72], [0.294, 6.831, 19.604], [6.024, 1.469, 17.622], [1.594, 1.769, 17.59], [0.355, 7.994, 23.407], [2.872, 5.816, 14.337], [2.098, 5.508, 21.65], [9.097, 9.292, 23.04], [7.133, 9.387, 18.912], [7.26, 6.93, 19.818], [0.347, 10.435, 23.466], [7.016, 5.586, 18.007], [0.404, 2.801, 16.189], [4.528, 5.819, 16.389], [2.094, 0.26, 21.647], [0.345, 1.376, 21.94], [2.095, 4.039, 23.043], [1.776, 9.356, 17.484], [5.599, 8.038, 21.451], [2.081, 7.807, 15.3], [5.044, 9.915, 14.287], [0.751, 7.794, 13.322], [5.598, 5.523, 14.321], [4.38, 1.613, 14.272], [9.138, 1.466, 17.636], [2.533, 10.022, 14.763], [8.272, 4.394, 15.397], [0.04, 6.824, 16.073], [5.336, 7.205, 17.98], [3.426, 2.44, 14.603], [5.247, 7.163, 16.49], [0.337, 1.67, 19.816], [6.634, 6.883, 16.148], [0.24, 0.706, 15.636], [2.664, 4.73, 15.073], [7.429, 4.318, 16.5], [8.575, 7.757, 15.206], [4.565, 8.134, 15.766], [3.677, 3.753, 14.927]]}, "run_times": ["melt and quench of 2 cells with the learned potential PET-MAD, 64 runs (164 atoms): 2,577 to 6,967 s each on 4 vCPUs (AMD EPYC, Intel Xeon).", "r²SCAN relaxation, 128 runs (164 atoms): 108 to 1,309 s each on 16 vCPUs (AMD EPYC, Intel Xeon).", "HSE06 single point, 4 runs (164 atoms): 462 to 639 s each on 16 vCPUs (AMD EPYC)."]}